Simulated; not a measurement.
{"formula": "Rb2CaMnF6", "space_group": "Fm-3m", "property": "relaxed structure and formation energy", "method": {"name": "r²SCAN+U (U = 1.7 eV on Mn)", "program": "dft", "known_error": "On oxides and halides with a U in our tests, it missed measured formation enthalpies by 0.03 eV per atom and volumes by 1% on average. Its competing phases and elements may have used any of our builds. Put on one zero, their energies agreed within 0.13 meV per atom in nine of ten, but about one magnetic run in fifty ended in another state."}, "notes": ["A learned potential took the relaxation's first steps, and DFT finished it. No distortion of lower symmetry was looked for, except any that an order of spins or orbitals brings, so the crystal may be unstable against one.", "The hull is built from a list of measured and predicted phases of these elements, in the same method. Most of those were relaxed by a learned potential and then loosely by DFT, which in a few left the potential's cell as it was.", "The energies of the metals with a U, and of O₂, F₂ and Cl₂, each have a shift that is fitted to measured formation enthalpies.", "In our tests on fluorides of Cr and Co, the method favoured the metal's higher valence by about 0.2 eV per metal atom, which bears on the energy above the hull.", "The formation energy is relative to bcc Rb, fcc Ca, Mn's fitted energy and F₂'s fitted energy.", "Our list of phases has no other structure of this formula, so none was compared.", "In our tests on five chlorides and bromides, the gap in r²SCAN with a U was up to 1.5 eV too narrow. We have tested no fluoride, whose gap may be several eV too narrow.", "r²SCAN+U can choose the wrong magnetic order, or give one to a crystal that really has none."], "caution": "Some of these results are doubtful; see the notes after them.", "values": {"formation_energy_eV_per_atom": -3.388, "energy_above_hull_meV_per_atom": 0, "band_gap_eV": 4.21, "gap_is_direct": false, "least_direct_gap_eV": 4.39, "density_g_per_cm3": 3.85, "volume_Å3_per_atom": 16.37, "magnetic_order": "ferromagnetic", "kind_of_order_is_decided_in_this_method": false, "net_moment_μB_per_formula_unit": 5.0, "dimensions_of_bonding": 3, "is_polar": false, "nearest_neighbours_Å": {"Mn–F": 2.12, "Ca–F": 2.23, "Rb–F": 3.07}, "neighbours": {"Rb": "12 F at 3.07 Å [RbF₁₂ cuboctahedron]", "Ca": "6 F at 2.23 Å [CaF₆ octahedron]", "Mn": "6 F at 2.12 Å [MnF₆ octahedron]", "F": "1 Mn at 2.12 Å, 1 Ca at 2.23 Å and 4 Rb at 3.07 Å"}, "shortest_distances_of_other_pairs_Å": {"Rb–Ca": 3.76, "Rb–Mn": 3.76}, "lowest_mixture_of_other_formulas": [{"formula": "RbCaF3", "space_group": "Pnma", "share_of_atoms": 0.5, "formation_energy_eV_per_atom": -3.734, "structure_is_by_analogy": true}, {"formula": "RbMnF3", "space_group": "Pm-3m", "share_of_atoms": 0.5, "formation_energy_eV_per_atom": -3.043, "structure_is_from": "the Materials Project"}], "energy_above_that_mixture_meV_per_atom": 0}, "structure": {"cell": {"a": 8.684}, "sites": [["Rb", "8c", 0.25, 0.25, 0.25], ["Ca", "4a", 0, 0, 0], ["Mn", "4b", 0.5, 0.5, 0.5], ["F", "24e", 0.2564, 0, 0]], "relaxed_in": "r²SCAN+U (U = 1.7 eV on Mn)", "before_relaxation": {"source": "a calculated one from the Alexandria database", "space_group": "Fm-3m", "cell": {"a": 8.814}, "sites": [["Rb", "8c", 0.25, 0.25, 0.25], ["Ca", "4a", 0, 0, 0], ["Mn", "4b", 0.5, 0.5, 0.5], ["F", "24e", 0.2561, 0, 0]]}}, "notes_on_the_results": {"notes": ["Another state ties with parallel spins, which are shown by convention.", "The lowest orders that were compared lie within 1 meV per magnetic atom of each other, so in this method the crystal would order only below about 10 K, if at all, unless other pairs of spins couple more strongly.", "Through its 6 F, Ca shares corners with 6 Mn. Through its 6 F, Mn shares corners with 6 Ca. That count leaves out Rb.", "The relaxed crystal is itself among the listed phases, one from Alexandria.", "The magnetic order is undecided, since the lowest states are too close to rank with confidence.", "The gap depends on the order: in r²SCAN+U and on the same k-points, another state, with opposed spins and no net moment, has a gap that is 0.22 eV wider.", "Occupations of the d shells' natural orbitals, out of 1 for each spin, with U = 1.7 eV on Mn: Mn, majority 1.00 × 5 and minority 0.07 × 2, 0.02 × 3.", "The band gap is indirect, from L to Γ. Both edges of the gap belong to the majority spin. The least direct gap within one spin lies at Γ."]}, "run_times": {"relaxation_and_ground_state": ["The learned potential PET-OMat, first guess at the structure, which DFT may not use (10 atoms): 17 s on 4 vCPUs (Intel Xeon).", "r²SCAN+U single point, 5 runs (spin-polarised): from 6 s (10 atoms, 4×4×4 k-mesh) to 11 s (20 atoms, 32 k-points, light settings) on 4 vCPUs (AMD EPYC), summing to 45 s.", "r²SCAN+U single point (20 atoms, 108 k-points, spin-polarised): 6 s on 16 vCPUs (AMD EPYC).", "r²SCAN+U relaxation (10 atoms, 4×4×4 k-mesh, spin-polarised, 5 steps): 7 s on 4 vCPUs (AMD EPYC).", "r²SCAN+U single point with band energies, 3 runs (10 atoms, 6×6×6 k-mesh, spin-polarised): from 10 s (bands at 7 k-points) to 15 s (bands at 32 k-points) on 4 vCPUs (AMD EPYC), summing to 36 s.", "Together these used 8.6 vCPU-minutes."]}}